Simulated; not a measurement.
{"material": "amorphous SiO₂/largely crystalline HfO₂ with an oxide layer of 75% Ho and 25% U", "family": "dipole layers between amorphous silica and largely crystalline hafnia", "design": {"dopant": "U", "codopant": "Ho", "share": 75}, "added_cations_1e14_per_cm2": {"Ho": 5.44, "U": 1.81}, "method": "Learned potentials made this structure. NEP89 quenched the two films, and PET-MAD relaxed them, and then, with every mass set to 25 u, melted the middle of the stack at 5000 K, held it at 3200 K for 4.5 ps, cooled it to 1400 K in 9 ps and then to 100 K, and relaxed it. r²SCAN in our DFT code at 500 eV (PAW, Γ point, dipole correction) then relaxed it for up to 12 steps, towards 0.12 eV/Å. Atoms tagged 0 stayed where the potentials put them, and those tagged 2 moved as one body. The undoped stacks' and crystalline oxides' values were calculated beforehand in our DFT code, with the same PAW files. A threshold shift is the vacuum step of a blank, which is the same stack with a layer of HfO₂, less this stack's. The learned potential is poor for open 4f shells, so it melted Y in place of Ho, and only the DFT relaxation tells the two apart. There Ho is trivalent, with its 4f electrons held in the core, so their levels are left out of the gap.", "check_against_measurements": "This method missed its check: for six elements, differences between mean shifts were 0.32 V off, where 0.25 was allowed and predicting no change gives 0.44. That supports a large change's direction, and not its size. The other quantities are unchecked. No measured shift was compared for Ho. No measured shift was compared for U.", "limits": "There is no silicon channel, gate metal or fixed charge, and the layer was put at the interface by hand. The potentials have no explicit long-range electrostatics. PET-MAD's energies favour large dipoles more than r²SCAN's do, so it probably exaggerates differences between layers. The slab's free faces can set its gap. The melt's height is fixed by an assumed volume for each oxide, which the added thickness mostly repeats.", "note": "This is one small glass. Its step scatters from glass to glass by 0.6 to 1.2 V, depending on the layer, so only the mean of many is a prediction. A state's shares are as our DFT code divides it among the atoms, and another division would give other shares.", "caution": "Some of these results are doubtful; see the notes after them.", "zero_of_the_shifts": "The blank only adds HfO₂ to HfO₂, which should shift nothing, yet its vacuum step lies 0.26 ± 0.05 V from that of the stack with no layer, for an unknown cause. So the zero of these shifts is unsure by about that much, and those from the blank were mostly more negative than the measured ones. This layer's mean shift is negative from the blank and positive from the stack with no layer, so the calculation doesn't show which way it moves a threshold.", "threshold_shift_of_all_cells_V": {"mean": -0.225, "standard_error": 0.073, "cells": 126, "mean_from_the_stack_with_no_layer": 0.042}, "r2SCAN": {"vacuum_step_hafnia_less_silica_eV": -1.713, "slab_gap_eV": 1.836, "highest_filled_state_shares": {"O": 0.83, "Si": 0.01, "Hf": 0.01, "Ho": 0.02, "U": 0.14}, "lowest_empty_state_shares": {"O": 0.1, "Si": 0.0, "Hf": 0.0, "Ho": 0.0, "U": 0.9}, "threshold_shift_V": 0.094, "largest_force_left_eV_per_angstrom": 0.117, "dopants": {"Ho": {"effective_coordination_number": 5.07, "oxygen_bond_angstrom": 2.225, "share_of_its_oxygens_on_Si": 0.38, "share_of_its_oxygens_on_Hf": 0.5}, "U": {"effective_coordination_number": 4.67, "oxygen_bond_angstrom": 2.04, "share_of_its_oxygens_on_Si": 0.27, "share_of_its_oxygens_on_Hf": 0.27}}, "Si_O_Si_bridges": 43, "oxygens_on_one_Si": 10, "O_O_bonds": 0}, "structure_from_the_learned_potentials": {"cell_angstrom": [10.5, 10.5, 30.0], "elements": "O O O O O O Si Si O Si Si O Si Si O O O Si O O O O O Si O Si O O O O O O Si O O Si Si Si O Si O O O O Si O O O Si O O Si Si Si O Si O O O Si O Si O O O Si O O O Si O O O Hf O Hf O O Hf O O O O O Hf Hf O O O O O O Hf O Hf O O O O Hf O O O O O O Hf Hf Hf Hf O O Hf O O O Hf Hf O O O Hf O O O Hf Hf Hf O Hf O O O Hf Hf O O Hf O O O O O Hf O O O Ho U O O Ho O O O U O O Ho O O Ho Ho O Ho O O", "tags": "01001011010111000000111110000110010111011001010100001110001000111111111121122112221212221211211211112221111212112222212221212222212112111211211111111111111111111111111", "positions_angstrom": [[6.141, 8.973, 7.633], [10.318, 3.429, 12.086], [9.391, 1.949, 9.393], [10.166, 5.298, 6.587], [0.955, 7.729, 10.163], [6.963, 2.756, 8.746], [8.327, 3.198, 9.512], [0.942, 0.321, 15.678], [1.742, 6.793, 5.815], [4.804, 8.867, 10.748], [8.683, 5.002, 7.193], [8.608, 0.179, 11.45], [8.767, 3.55, 12.447], [3.892, 0.657, 15.112], [5.403, 3.307, 6.788], [3.148, 7.397, 7.992], [1.824, 9.548, 8.316], [3.17, 6.574, 6.587], [3.683, 3.306, 8.766], [4.172, 9.455, 9.382], [6.08, 1.075, 11.987], [8.44, 2.516, 13.643], [9.158, 6.745, 11.112], [3.531, 3.36, 10.399], [4.589, 7.254, 10.613], [0.199, 6.823, 6.337], [8.494, 9.266, 6.909], [4.538, 7.1, 5.859], [6.724, 8.22, 5.338], [3.869, 1.912, 11.032], [1.865, 3.964, 13.644], [7.877, 6.436, 6.972], [0.592, 8.653, 8.903], [2.041, 3.673, 10.885], [10.077, 9.801, 9.386], [9.023, 0.404, 9.861], [0.218, 7.101, 11.466], [7.088, 10.314, 12.035], [7.638, 0.006, 9.147], [7.918, 6.345, 12.087], [4.16, 9.572, 14.895], [3.407, 5.007, 6.839], [8.854, 4.558, 8.766], [0.99, 5.78, 11.925], [5.357, 8.448, 6.276], [8.316, 5.012, 12.966], [4.016, 9.436, 6.618], [4.004, 1.338, 13.648], [8.147, 7.855, 6.127], [7.968, 3.675, 6.508], [6.979, 1.038, 6.8], [7.304, 10.127, 7.621], [4.468, 0.924, 12.138], [5.299, 5.805, 10.293], [7.317, 9.917, 13.582], [4.506, 4.257, 7.754], [0.11, 7.644, 7.739], [5.345, 5.358, 8.668], [6.385, 9.119, 11.13], [3.329, 9.028, 8.066], [9.567, 7.525, 5.359], [6.842, 2.643, 7.136], [7.949, 3.315, 11.068], [10.379, 1.201, 14.823], [4.083, 9.845, 11.875], [9.14, 2.28, 15.098], [4.494, 4.561, 10.959], [0.333, 10.304, 17.088], [6.726, 5.959, 11.039], [1.243, 4.211, 12.195], [0.19, 8.165, 12.648], [1.107, 9.495, 14.777], [10.288, 3.568, 24.66], [3.439, 8.993, 18.81], [2.586, 0.443, 18.552], [10.287, 10.259, 23.135], [5.037, 9.141, 22.848], [7.2, 7.811, 20.231], [4.743, 6.312, 20.453], [5.036, 6.419, 22.648], [5.038, 3.889, 22.838], [6.785, 3.57, 24.658], [5.28, 2.132, 18.773], [8.537, 9.144, 22.842], [5.246, 0.931, 20.497], [6.787, 5.008, 23.129], [10.289, 6.375, 24.6], [10.285, 1.126, 24.612], [7.53, 5.942, 18.646], [1.536, 9.139, 22.843], [1.295, 8.71, 19.22], [3.153, 5.179, 21.06], [1.536, 7.667, 24.232], [2.951, 2.494, 20.059], [3.402, 2.24, 17.818], [8.538, 3.894, 22.846], [2.617, 8.415, 16.958], [4.455, 6.807, 15.311], [8.574, 3.894, 19.722], [6.817, 7.878, 18.08], [5.044, 1.168, 22.651], [8.537, 6.421, 22.646], [3.284, 8.815, 24.662], [6.703, 2.445, 20.807], [3.358, 10.483, 21.015], [5.234, 9.983, 19.003], [6.533, 3.85, 19.3], [1.537, 2.42, 24.237], [8.54, 9.396, 20.291], [5.036, 7.668, 24.235], [10.496, 5.254, 20.984], [2.988, 7.523, 13.171], [10.289, 5.006, 23.129], [3.287, 6.372, 24.604], [1.541, 6.416, 22.646], [10.285, 8.816, 24.659], [3.287, 10.253, 23.134], [8.544, 6.067, 20.416], [6.786, 6.376, 24.603], [6.787, 8.817, 24.661], [8.538, 1.174, 22.651], [1.634, 0.891, 20.365], [1.539, 3.887, 22.842], [3.623, 3.781, 16.467], [3.288, 3.566, 24.659], [3.288, 5.005, 23.129], [8.536, 7.671, 24.231], [5.038, 2.422, 24.233], [3.289, 1.124, 24.603], [8.78, 2.082, 20.645], [1.533, 1.167, 22.654], [3.325, 7.809, 20.513], [1.681, 5.932, 19.081], [6.787, 10.259, 23.136], [1.598, 4.067, 19.874], [6.826, 10.303, 21.106], [1.407, 6.39, 15.68], [8.537, 2.421, 24.238], [1.625, 3.317, 17.992], [10.223, 10.5, 20.995], [6.791, 1.126, 24.611], [8.674, 8.861, 18.353], [6.863, 6.68, 16.337], [1.32, 7.073, 20.592], [8.299, 0.824, 19.24], [6.727, 3.898, 17.265], [4.739, 1.23, 16.356], [6.713, 0.808, 17.37], [0.102, 8.219, 17.415], [4.794, 4.84, 19.081], [6.637, 5.27, 20.999], [1.559, 4.215, 15.724], [2.377, 1.116, 15.778], [8.132, 1.558, 16.067], [7.664, 7.425, 13.261], [2.675, 7.837, 14.923], [4.875, 7.34, 18.494], [9.974, 6.419, 17.812], [6.162, 8.222, 14.777], [9.46, 8.103, 15.816], [9.782, 3.673, 15.687], [8.419, 5.181, 16.73], [9.42, 9.156, 13.869], [6.554, 9.27, 16.635], [4.985, 5.386, 16.91], [0.318, 2.5, 20.416], [9.824, 7.717, 20.574]]}, "structure_after_r2SCAN": {"cell_angstrom": [10.5, 10.5, 30.0], "elements": "O O O O O O Si Si O Si Si O Si Si O O O Si O O O O O Si O Si O O O O O O Si O O Si Si Si O Si O O O O Si O O O Si O O Si Si Si O Si O O O Si O Si O O O Si O O O Si O O O Hf O Hf O O Hf O O O O O Hf Hf O O O O O O Hf O Hf O O O O Hf O O O O O O Hf Hf Hf Hf O O Hf O O O Hf Hf O O O Hf O O O Hf Hf Hf O Hf O O O Hf Hf O O Hf O O O O O Hf O O O Ho U O O Ho O O O U O O Ho O O Ho Ho O Ho O O", "tags": "01001011010111000000111110000110010111011001010100001110001000111111111121122112221212221211211211112221111212112222212221212222212112111211211111111111111111111111111", "positions_angstrom": [[6.141, 8.973, 7.633], [10.304, 3.451, 12.098], [9.391, 1.949, 9.393], [10.166, 5.298, 6.587], [0.984, 7.7, 10.129], [6.963, 2.756, 8.746], [8.328, 3.2, 9.503], [0.949, 0.253, 15.48], [1.742, 6.793, 5.815], [4.816, 8.844, 10.723], [8.683, 5.002, 7.193], [8.623, 0.148, 11.443], [8.748, 3.564, 12.431], [3.903, 0.614, 14.934], [5.403, 3.307, 6.788], [3.148, 7.397, 7.992], [1.824, 9.548, 8.316], [3.17, 6.574, 6.587], [3.683, 3.306, 8.766], [4.172, 9.455, 9.382], [6.099, 1.085, 11.835], [8.388, 2.484, 13.574], [9.208, 6.607, 11.028], [3.516, 3.36, 10.383], [4.606, 7.237, 10.591], [0.199, 6.823, 6.337], [8.494, 9.266, 6.909], [4.538, 7.1, 5.859], [6.724, 8.22, 5.338], [3.847, 1.888, 10.943], [1.891, 3.927, 13.623], [7.877, 6.436, 6.972], [0.592, 8.653, 8.903], [2.024, 3.655, 10.873], [10.077, 9.801, 9.386], [9.029, 0.405, 9.851], [0.241, 7.047, 11.408], [7.076, 10.313, 11.972], [7.638, 0.006, 9.147], [7.955, 6.321, 12.022], [4.184, 9.539, 14.686], [3.407, 5.007, 6.839], [8.854, 4.558, 8.766], [1.044, 5.772, 11.937], [5.357, 8.448, 6.276], [8.298, 5.021, 12.986], [4.016, 9.436, 6.618], [4.052, 1.375, 13.526], [8.147, 7.855, 6.127], [7.968, 3.675, 6.508], [6.979, 1.038, 6.8], [7.304, 10.127, 7.621], [4.493, 0.924, 12.029], [5.301, 5.784, 10.286], [7.259, 9.939, 13.526], [4.506, 4.257, 7.754], [0.11, 7.644, 7.739], [5.345, 5.358, 8.668], [6.4, 9.092, 11.088], [3.329, 9.028, 8.066], [9.567, 7.525, 5.359], [6.842, 2.643, 7.136], [7.943, 3.343, 11.051], [10.37, 1.124, 14.626], [4.112, 9.841, 11.837], [9.16, 2.21, 14.983], [4.481, 4.551, 10.956], [0.333, 10.206, 16.873], [6.731, 5.931, 11.025], [1.248, 4.195, 12.192], [0.148, 8.136, 12.555], [1.112, 9.438, 14.57], [10.302, 3.473, 24.374], [3.457, 8.927, 18.55], [2.59, 0.371, 18.304], [10.3, 10.163, 22.848], [5.051, 9.045, 22.561], [7.215, 7.715, 19.955], [4.755, 6.229, 20.168], [5.05, 6.323, 22.362], [5.051, 3.793, 22.552], [6.799, 3.474, 24.371], [5.299, 2.055, 18.534], [8.55, 9.048, 22.556], [5.273, 0.839, 20.232], [6.801, 4.912, 22.842], [10.303, 6.279, 24.314], [10.298, 1.03, 24.325], [7.527, 5.846, 18.361], [1.55, 9.043, 22.557], [1.292, 8.584, 18.925], [3.146, 5.104, 20.769], [1.55, 7.571, 23.946], [2.954, 2.428, 19.801], [3.407, 2.186, 17.596], [8.552, 3.798, 22.56], [2.666, 8.401, 16.712], [4.433, 6.757, 15.055], [8.585, 3.798, 19.426], [6.836, 7.786, 17.811], [5.058, 1.072, 22.364], [8.551, 6.326, 22.359], [3.298, 8.719, 24.376], [6.727, 2.363, 20.55], [3.372, 10.39, 20.731], [5.251, 9.904, 18.737], [6.542, 3.765, 19.022], [1.551, 2.324, 23.95], [8.565, 9.29, 20.023], [5.05, 7.572, 23.948], [10.516, 5.154, 20.701], [3.024, 7.536, 12.932], [10.303, 4.91, 22.842], [3.301, 6.276, 24.318], [1.555, 6.32, 22.36], [10.299, 8.72, 24.373], [3.301, 10.157, 22.848], [8.559, 5.968, 20.124], [6.8, 6.28, 24.317], [6.801, 8.721, 24.374], [8.552, 1.078, 22.365], [1.64, 0.814, 20.1], [1.553, 3.791, 22.556], [3.588, 3.753, 16.29], [3.302, 3.471, 24.373], [3.302, 4.909, 22.843], [8.55, 7.576, 23.944], [5.052, 2.326, 23.947], [3.303, 1.029, 24.317], [8.776, 1.984, 20.361], [1.547, 1.071, 22.367], [3.328, 7.709, 20.228], [1.666, 5.829, 18.774], [6.801, 10.163, 22.849], [1.583, 3.971, 19.626], [6.844, 10.204, 20.83], [1.363, 6.417, 15.558], [8.551, 2.325, 23.951], [1.582, 3.193, 17.76], [10.239, 10.401, 20.71], [6.805, 1.031, 24.325], [8.711, 8.745, 18.088], [6.861, 6.617, 16.053], [1.342, 6.959, 20.306], [8.279, 0.715, 18.971], [6.696, 3.856, 16.971], [4.745, 1.179, 16.179], [6.696, 0.706, 17.158], [0.126, 8.098, 17.146], [4.809, 4.766, 18.802], [6.652, 5.177, 20.714], [1.519, 4.256, 15.67], [2.382, 1.04, 15.573], [8.204, 1.48, 15.989], [7.741, 7.487, 13.114], [2.685, 7.809, 14.676], [4.893, 7.261, 18.218], [9.917, 6.323, 17.56], [6.16, 8.174, 14.571], [9.454, 8.066, 15.586], [9.813, 3.603, 15.543], [8.374, 5.109, 16.444], [9.384, 9.199, 13.706], [6.571, 9.195, 16.401], [4.989, 5.315, 16.643], [0.317, 2.406, 20.165], [9.84, 7.609, 20.302]]}, "notes_on_the_results": {"known_limit": "Where our DFT code holds a lanthanide's 4f shell in the core, it uses pslibrary's PAW files with an added f projector. That projector was set by agreement with VASP, so a repeat in VASP isn't wholly independent. "}, "run_times": ["melt and quench of 2 cells with the learned potential PET-MAD, 64 runs (167 atoms): 2,405 to 5,706 s each on 4 vCPUs (AMD EPYC, Intel Xeon).", "r²SCAN relaxation in our DFT code, 128 runs (167 atoms): 357 to 2,439 s each on 16 vCPUs (AMD EPYC, Intel Xeon).", "HSE06 single point in our DFT code, 4 runs (167 atoms): 671 to 1,507 s each on 16 vCPUs (AMD EPYC, Intel Xeon)."]}